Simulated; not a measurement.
{"formula": "Y3NbO7", "space_group": "C222_1", "property": "elastic stiffness", "method": {"name": "r²SCAN, from the stresses under strains of about 1% with the atoms relaxed, at 0 K", "program": "dft", "known_error": "In our tests of r²SCAN on semiconductors and insulators without moments, the bulk modulus was typically 6% from the measured one (167 crystals), and the shear modulus 4%, mostly too high (57)."}, "notes": ["The constants are the independent ones, in Voigt's notation, with x along a and y in the plane of a and b.", "The first three moduli are a polycrystal's, as Hill's means of Reuss's and Voigt's bounds, and they give the sound speeds and the Debye temperature. The hydrostatic bulk modulus is a single crystal's, in the limit of zero pressure. The minimum conductivity is Cahill's estimate of what vibrations alone would carry in the same solid fully disordered, at high temperature, and isn't the crystal's.", "An elastically stable crystal can still have unstable vibrations.", "The remaining notes are on the crystal's structure and ground state.", "In a wide-gap oxide of Ti, V, Nb, Ta, Mo or W, the gap in r²SCAN is typically 0 to 15% below the measured edge of absorption, by our tests."], "structure": {"cell": {"a": 7.514, "b": 10.486, "c": 7.428}, "sites": [["Y", "4a", 0.0353, 0, 0], ["Y", "8c", 0.2322, 0.2681, 0.759], ["Nb", "4a", 0.5024, 0, 0], ["O", "4b", 0, 0.1289, 0.25], ["O", "4b", 0, 0.5691, 0.25], ["O", "4b", 0, 0.8604, 0.25], ["O", "8c", 0.1787, 0.372, 0.0447], ["O", "8c", 0.2057, 0.3769, 0.4767]], "relaxed_in": "r²SCAN", "starting_structure": "a calculated one from the Alexandria database"}, "values": {"bulk_modulus_GPa": 146, "shear_modulus_GPa": 83.0, "young_modulus_GPa": 209, "poisson_ratio": 0.26, "elastically_stable": true, "elastic_constants_GPa": {"C11": 182, "C12": 75.9, "C13": 107, "C22": 292, "C23": 110, "C33": 307, "C44": 100, "C55": 95.3, "C66": 67.7}, "density_g_per_cm3": 5.35, "hydrostatic_bulk_modulus_GPa": 141, "bulk_modulus_bounds_GPa": [141, 152], "shear_modulus_bounds_GPa": [80.8, 85.3], "universal_anisotropy_index": 0.35, "bulk_over_shear_modulus": 1.76, "young_moduli_along_x_y_z_GPa": [139, 243, 228], "linear_compressibilities_along_x_y_z_per_TPa": [3.99, 1.95, 1.17], "longitudinal_sound_speed_km_per_s": 6.93, "transverse_sound_speed_km_per_s": 3.94, "mean_sound_speed_km_per_s": 4.38, "debye_temperature_K": 550, "minimum_lattice_thermal_conductivity_W_per_m_K": 1.5}, "measured": ["Measured on Y3NbO7 (Fm-3m): Young's modulus 236 GPa."], "ground_state": {"method": "r²SCAN", "program": "dft", "energy_above_hull_meV_per_atom": 7, "magnetic_order": "none"}, "run_times": {"this_property": ["r²SCAN relaxation in a fixed cell for the elastic constants, 7 runs (22 atoms, 60 k-points): from 10 s (1 step) to 33 s (5 steps) on 16 vCPUs (AMD EPYC), summing to 2.8 min."]}}